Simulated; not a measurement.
{"material": "amorphous SiO₂/largely crystalline HfO₂ with an oxide layer of 75% Ge and 25% B", "family": "dipole layers between amorphous silica and largely crystalline hafnia", "design": {"dopant": "Ge", "codopant": "B", "share": 25}, "added_cations_1e14_per_cm2": {"B": 1.81, "Ge": 5.44}, "method": "Learned potentials made this structure. NEP89 quenched the two films, and PET-MAD relaxed them, and then, with every mass set to 25 u, melted the middle of the stack at 5000 K, held it at 3200 K for 4.5 ps, cooled it to 1400 K in 9 ps and then to 100 K, and relaxed it. r²SCAN at 500 eV (PAW, Γ point, dipole correction) then relaxed it for up to 12 steps, towards 0.12 eV/Å. Atoms tagged 0 stayed where the potentials put them, and those tagged 2 moved as one body. The undoped stacks' and crystalline oxides' values were calculated beforehand in the DFT code, with the same PAW files. A threshold shift is the vacuum step of a blank, which is the same stack with a layer of HfO₂, less this stack's.", "check_against_measurements": "This method missed its check: for six elements, differences between mean shifts were 0.32 V off, where 0.25 was allowed and predicting no change gives 0.44. That supports a large change's direction, and not its size. The other quantities are unchecked. No measured shift was compared for B. No measured shift was compared for Ge.", "limits": "There is no silicon channel, gate metal or fixed charge, and the layer was put at the interface by hand. The potentials have no explicit long-range electrostatics. PET-MAD's energies favour large dipoles more than r²SCAN's do, so it probably exaggerates differences between layers. The slab's free faces can set its gap. The melt's height is fixed by an assumed volume for each oxide, which the added thickness mostly repeats.", "note": "This is one small glass. Its step scatters from glass to glass by 0.6 to 1.2 V, depending on the layer, so only the mean of many is a prediction. A state's shares are as the DFT code divides it among the atoms, and another division would give other shares.", "zero_of_the_shifts": "The blank only adds HfO₂ to HfO₂, which should shift nothing, yet its vacuum step lies 0.26 ± 0.05 V from that of the stack with no layer, for an unknown cause. So the zero of these shifts is unsure by about that much, and those from the blank were mostly more negative than the measured ones. This layer's mean shift is negative from the blank and positive from the stack with no layer, so the calculation doesn't show which way it moves a threshold.", "threshold_shift_of_all_cells_V": {"mean": -0.161, "standard_error": 0.087, "cells": 124, "mean_from_the_stack_with_no_layer": 0.099}, "r2SCAN": {"vacuum_step_hafnia_less_silica_eV": -1.101, "slab_gap_eV": 3.701, "highest_filled_state_shares": {"O": 0.95, "Si": 0.0, "Hf": 0.05, "Ge": 0.0, "B": 0.0}, "lowest_empty_state_shares": {"O": 0.62, "Si": 0.03, "Hf": 0.07, "Ge": 0.28, "B": 0.0}, "threshold_shift_V": -0.25, "largest_force_left_eV_per_angstrom": 0.12, "dopants": {"B": {"effective_coordination_number": 2.94, "oxygen_bond_angstrom": 1.374, "share_of_its_oxygens_on_Si": 0.5, "share_of_its_oxygens_on_Hf": 0.5}, "Ge": {"effective_coordination_number": 3.97, "oxygen_bond_angstrom": 1.747, "share_of_its_oxygens_on_Si": 0.25, "share_of_its_oxygens_on_Hf": 0.55}}, "Si_O_Si_bridges": 43, "oxygens_on_one_Si": 10, "O_O_bonds": 0}, "structure_from_the_learned_potentials": {"cell_angstrom": [10.5, 10.5, 29.0], "elements": "O O O O Si O O Si O Si O Si O O O O O Si Si O O Si Si Si O Si O O O Si O O O Si Si O O O Si O Si O O Si O Si O O Si O O O O O Si O O O O O O Si O Si Si O O O Si O O Si O O Hf O O O O O Hf O Hf Hf O O O Hf Hf O Hf Hf O O Hf Hf O O O O O O O O O Hf O O Hf Hf O O O O O O O Hf O O O Hf Hf Hf O Hf Hf O O O Hf O O O Hf O O O Hf O Hf O Hf O O Ge B O O O O O Ge O O O Ge O O O O O O Ge Ge Ge B", "tags": "11101010110011101010101001111111010100000111000000000001100111001111000111221212221211212222211111112212122121221211212111211122221221122111212211111111111111111111111", "positions_angstrom": [[1.726, 5.435, 13.848], [7.515, 7.874, 10.041], [9.81, 3.358, 11.786], [5.884, 2.443, 5.611], [0.711, 3.295, 10.993], [0.564, 1.267, 5.526], [5.861, 9.161, 11.708], [8.22, 1.629, 8.411], [9.092, 6.088, 9.421], [3.448, 5.791, 10.153], [4.979, 0.571, 7.376], [3.121, 4.092, 7.793], [7.043, 7.257, 12.89], [0.442, 7.692, 10.105], [10.495, 7.294, 14.437], [8.508, 2.124, 5.371], [8.611, 9.104, 11.992], [9.2, 8.319, 5.988], [1.687, 7.905, 9.071], [8.0, 7.351, 5.382], [5.557, 0.668, 10.067], [5.835, 0.018, 8.629], [7.263, 8.302, 11.612], [1.862, 1.843, 8.888], [3.276, 1.653, 5.742], [4.359, 8.005, 9.063], [8.363, 1.999, 9.963], [3.677, 4.507, 9.267], [10.14, 6.159, 12.122], [0.173, 5.879, 13.657], [0.721, 4.769, 10.293], [2.274, 6.417, 9.22], [7.012, 6.582, 7.659], [10.339, 6.161, 10.485], [3.934, 6.487, 6.28], [2.992, 8.827, 9.484], [9.583, 1.3, 7.607], [5.411, 6.386, 5.586], [4.66, 1.943, 6.56], [0.157, 7.94, 5.339], [6.974, 6.236, 6.058], [0.327, 9.864, 13.415], [3.174, 1.814, 9.808], [8.549, 2.383, 11.528], [1.915, 0.639, 7.796], [9.534, 1.0, 6.004], [1.792, 3.168, 7.925], [2.84, 7.321, 5.421], [8.152, 7.243, 8.619], [7.395, 0.229, 8.223], [2.162, 9.77, 5.535], [4.149, 7.168, 7.722], [7.429, 4.682, 5.739], [3.195, 5.057, 6.505], [1.643, 8.293, 5.918], [7.07, 5.482, 15.067], [4.659, 6.888, 10.2], [9.048, 9.944, 5.737], [7.467, 2.858, 7.653], [7.183, 3.176, 11.983], [3.108, 5.343, 11.624], [5.292, 0.157, 11.597], [4.41, 3.12, 7.65], [1.981, 0.748, 6.151], [3.396, 2.077, 11.394], [0.617, 2.073, 9.9], [5.582, 8.956, 8.741], [2.033, 2.845, 11.89], [7.337, 3.072, 6.044], [9.196, 7.953, 7.591], [1.437, 8.235, 7.515], [9.253, 10.17, 13.023], [8.738, 8.54, 18.041], [10.5, 9.085, 16.335], [2.082, 0.566, 23.233], [0.33, 6.964, 23.658], [3.905, 8.56, 20.081], [2.085, 9.812, 21.649], [7.228, 8.614, 19.966], [5.583, 9.82, 21.646], [9.081, 0.567, 23.232], [5.582, 7.293, 21.847], [8.814, 9.906, 19.549], [5.582, 0.57, 23.23], [7.336, 5.909, 19.722], [8.495, 10.142, 14.436], [5.582, 2.043, 21.84], [5.397, 4.192, 15.708], [7.333, 8.406, 22.129], [7.333, 4.524, 23.603], [5.582, 5.819, 23.234], [0.334, 3.152, 22.131], [3.833, 4.523, 23.606], [7.062, 0.637, 19.398], [0.291, 7.555, 18.229], [7.596, 2.131, 17.967], [3.852, 5.86, 19.243], [4.068, 0.77, 19.857], [4.967, 2.298, 15.194], [5.552, 2.921, 18.072], [0.332, 4.522, 23.603], [9.083, 7.288, 21.837], [9.076, 0.627, 17.873], [7.335, 6.966, 23.656], [4.64, 4.956, 14.001], [7.333, 3.156, 22.129], [2.082, 7.285, 21.843], [9.038, 6.096, 17.639], [3.831, 8.404, 22.133], [9.151, 4.743, 19.504], [7.333, 9.774, 23.604], [0.331, 9.772, 23.6], [7.419, 3.36, 19.829], [2.082, 2.035, 21.842], [5.05, 7.388, 15.223], [2.231, 7.907, 17.962], [3.83, 6.965, 23.662], [5.662, 4.571, 19.418], [9.083, 2.038, 21.842], [0.324, 6.057, 19.622], [3.811, 3.5, 19.969], [1.897, 4.615, 19.53], [3.832, 3.156, 22.131], [7.154, 7.157, 18.168], [7.511, 7.976, 15.956], [3.816, 2.004, 18.431], [2.082, 5.816, 23.235], [5.582, 4.571, 21.648], [3.832, 1.715, 23.657], [3.834, 9.774, 23.607], [5.435, 9.897, 19.581], [7.331, 1.717, 23.655], [9.08, 9.816, 21.646], [6.838, 0.518, 16.565], [8.514, 9.766, 16.327], [9.083, 4.565, 21.645], [0.332, 1.713, 23.661], [0.304, 3.498, 20.018], [8.666, 4.694, 16.136], [4.245, 0.448, 17.207], [9.082, 5.818, 23.229], [9.026, 1.096, 12.357], [0.333, 8.402, 22.128], [2.084, 4.564, 21.65], [6.11, 5.45, 17.554], [0.762, 8.819, 14.77], [2.422, 4.367, 17.112], [2.222, 3.181, 17.911], [9.116, 3.535, 17.847], [6.186, 1.16, 12.504], [4.931, 10.008, 14.498], [3.548, 4.487, 16.418], [3.338, 5.805, 13.266], [1.546, 5.319, 17.529], [9.821, 4.818, 14.557], [7.321, 3.215, 16.15], [6.692, 7.132, 14.614], [3.738, 0.548, 11.949], [3.503, 7.581, 13.075], [2.441, 8.921, 15.217], [5.328, 8.198, 18.104], [4.766, 2.934, 11.738], [0.062, 8.772, 19.781], [3.96, 8.544, 14.467], [5.24, 0.697, 15.773], [3.74, 7.52, 18.694], [6.012, 2.474, 12.102]]}, "structure_after_r2SCAN": {"cell_angstrom": [10.5, 10.5, 29.0], "elements": "O O O O Si O O Si O Si O Si O O O O O Si Si O O Si Si Si O Si O O O Si O O O Si Si O O O Si O Si O O Si O Si O O Si O O O O O Si O O O O O O Si O Si Si O O O Si O O Si O O Hf O O O O O Hf O Hf Hf O O O Hf Hf O Hf Hf O O Hf Hf O O O O O O O O O Hf O O Hf Hf O O O O O O O Hf O O O Hf Hf Hf O Hf Hf O O O Hf O O O Hf O O O Hf O Hf O Hf O O Ge B O O O O O Ge O O O Ge O O O O O O Ge Ge Ge B", "tags": "11101010110011101010101001111111010100000111000000000001100111001111000111221212221211212222211111112212122121221211212111211122221221122111212211111111111111111111111", "positions_angstrom": [[1.18, 5.21, 13.638], [7.455, 7.862, 10.007], [9.794, 3.337, 11.834], [5.884, 2.443, 5.611], [0.682, 3.313, 11.009], [0.564, 1.267, 5.526], [5.712, 9.154, 11.674], [8.22, 1.629, 8.411], [9.048, 6.064, 9.364], [3.387, 5.799, 10.13], [4.979, 0.571, 7.376], [3.121, 4.092, 7.793], [6.741, 7.134, 12.744], [0.396, 7.673, 10.104], [10.154, 7.183, 14.496], [8.508, 2.124, 5.371], [8.396, 9.026, 12.048], [9.2, 8.319, 5.988], [1.641, 7.885, 9.068], [8.0, 7.351, 5.382], [5.571, 0.693, 10.063], [5.835, 0.018, 8.629], [7.081, 8.241, 11.558], [1.862, 1.843, 8.888], [3.276, 1.653, 5.742], [4.314, 8.012, 9.064], [8.351, 2.081, 9.93], [3.674, 4.515, 9.267], [9.765, 6.231, 12.049], [-0.318, 5.829, 13.588], [0.639, 4.807, 10.357], [2.224, 6.392, 9.161], [7.012, 6.582, 7.659], [10.226, 6.174, 10.479], [3.934, 6.487, 6.28], [2.937, 8.808, 9.5], [9.583, 1.3, 7.607], [5.411, 6.386, 5.586], [4.66, 1.943, 6.56], [0.157, 7.94, 5.339], [6.974, 6.236, 6.058], [0.022, 9.791, 13.49], [3.176, 1.852, 9.796], [8.525, 2.398, 11.5], [1.915, 0.639, 7.796], [9.534, 1.0, 6.004], [1.792, 3.168, 7.925], [2.84, 7.321, 5.421], [8.152, 7.243, 8.619], [7.395, 0.229, 8.223], [2.162, 9.77, 5.535], [4.149, 7.168, 7.722], [7.429, 4.682, 5.739], [3.195, 5.057, 6.505], [1.643, 8.293, 5.918], [6.439, 5.534, 15.009], [4.592, 6.898, 10.212], [9.048, 9.944, 5.737], [7.467, 2.858, 7.653], [7.16, 3.152, 11.998], [2.952, 5.377, 11.575], [5.222, 0.177, 11.574], [4.41, 3.12, 7.65], [1.981, 0.748, 6.151], [3.37, 2.12, 11.384], [0.616, 2.099, 9.9], [5.534, 8.971, 8.765], [2.014, 2.876, 11.886], [7.337, 3.072, 6.044], [9.196, 7.953, 7.591], [1.437, 8.235, 7.515], [9.013, 10.172, 12.991], [7.85, 8.634, 17.854], [9.811, 9.076, 16.288], [1.104, 0.692, 22.997], [-0.649, 7.091, 23.421], [2.966, 8.691, 19.819], [1.107, 9.939, 21.412], [6.243, 8.727, 19.699], [4.604, 9.946, 21.409], [8.103, 0.694, 22.995], [4.604, 7.419, 21.61], [7.864, 10.002, 19.359], [4.604, 0.696, 22.993], [6.395, 6.038, 19.496], [8.14, 10.366, 14.32], [4.604, 2.169, 21.603], [4.648, 4.195, 15.721], [6.355, 8.533, 21.893], [6.354, 4.651, 23.366], [4.603, 5.946, 22.998], [-0.645, 3.279, 21.895], [2.855, 4.65, 23.369], [6.144, 0.736, 19.169], [-0.647, 7.66, 18.076], [6.772, 2.218, 17.811], [2.935, 5.944, 19.072], [3.116, 0.926, 19.639], [4.105, 2.282, 15.2], [4.711, 3.025, 17.861], [-0.646, 4.649, 23.366], [8.104, 7.414, 21.6], [8.289, 0.733, 17.755], [6.357, 7.093, 23.42], [4.014, 4.958, 14.016], [6.355, 3.283, 21.892], [1.104, 7.412, 21.607], [8.133, 6.163, 17.433], [2.853, 8.531, 21.897], [8.218, 4.86, 19.308], [6.354, 9.901, 23.368], [-0.648, 9.898, 23.363], [6.505, 3.482, 19.62], [1.104, 2.162, 21.605], [4.503, 7.386, 14.927], [1.288, 7.868, 17.793], [2.852, 7.092, 23.425], [4.719, 4.681, 19.205], [8.105, 2.165, 21.605], [-0.578, 6.107, 19.393], [2.865, 3.577, 19.694], [0.944, 4.639, 19.28], [2.853, 3.282, 21.894], [6.246, 7.266, 17.943], [6.866, 8.139, 15.677], [2.942, 2.106, 18.171], [1.103, 5.942, 22.998], [4.603, 4.697, 21.411], [2.853, 1.842, 23.421], [2.855, 9.9, 23.37], [4.453, 10.037, 19.262], [6.353, 1.843, 23.418], [8.101, 9.942, 21.41], [6.173, 0.596, 16.337], [7.848, 9.887, 16.154], [8.105, 4.692, 21.409], [-0.646, 1.84, 23.424], [-0.654, 3.578, 19.808], [8.006, 4.696, 15.964], [3.69, 0.389, 17.226], [8.104, 5.945, 22.992], [8.988, 1.031, 12.181], [-0.645, 8.528, 21.892], [1.106, 4.691, 21.414], [5.16, 5.546, 17.364], [0.297, 8.747, 14.866], [1.504, 4.259, 16.904], [1.218, 3.082, 17.691], [8.3, 3.596, 17.708], [6.106, 1.151, 12.526], [4.296, 10.036, 14.382], [2.718, 4.36, 16.359], [2.766, 5.804, 13.22], [0.618, 5.235, 17.242], [9.202, 4.824, 14.403], [6.564, 3.265, 15.992], [6.162, 7.144, 14.404], [3.672, 0.578, 11.897], [2.664, 7.598, 13.081], [1.958, 8.929, 15.367], [4.391, 8.211, 17.824], [4.744, 2.959, 11.742], [-0.884, 8.851, 19.627], [3.345, 8.564, 14.382], [4.535, 0.698, 15.682], [2.828, 7.58, 18.486], [5.978, 2.468, 12.107]]}, "run_times": ["melt and quench of 2 cells with the learned potential PET-MAD, 64 runs (167 atoms): 2,628 to 5,734 s each on 4 vCPUs (AMD EPYC, Intel Xeon).", "r²SCAN relaxation, 127 runs (167 atoms): 89 to 947 s each on 16 vCPUs (AMD EPYC, Intel Xeon).", "HSE06 single point, 4 runs (167 atoms): 550 to 1,149 s each on 16 vCPUs (AMD EPYC, Intel Xeon)."]}